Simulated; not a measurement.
{"formula": "TeO2", "space_group": "P4_12_12", "property": "relaxed structure and ground state", "method": {"name": "PBEsol", "program": "VASP 6.6.1", "in_general": "The crystal is relaxed with density functional theory in VASP, a plane-wave PAW code, using PBEsol, a GGA functional, with spin. DFT starts from a learned potential's guess (PET-MAD or PET-OMat) where that lies near the starting structure, and from the starting structure too where the guess goes far. A few collinear magnetic orders are tried wherever a moment survives, and the relaxation keeps the starting symmetry unless such an order lowers it. All this is at 0 K, for perfectly ordered crystals, without zero-point energy, spin–orbit coupling, a Hubbard U or long-range dispersion forces. VASP gives the energies, forces and stresses, and our own optimiser moves the atoms and the cell, with the stress corrected for the finite cutoff."}, "values": {"volume_Å3_per_atom": 14.51, "density_g_per_cm3": 6.09, "formation_energy_eV_per_atom": -1.076, "band_gap_eV": 2.83, "least_direct_gap_eV": 2.94, "magnetic_order": "none"}, "structure": {"cell": {"a": 4.831, "c": 7.461}, "sites": [["Te", "4a", 0.0195, 0.0195, 0], ["O", "8b", 0.1414, 0.2504, 0.1931]], "relaxed_in": "PBEsol", "starting_structure": "a measured one from the Crystallography Open Database", "before_relaxation": {"space_group": "P4_12_12", "cell": {"a": 4.808, "c": 7.612}, "sites": [["Te", "4a", 0.0268, 0.0268, 0], ["O", "8b", 0.1386, 0.2576, 0.1862]]}}, "measured": ["Measured at an unlisted temperature: a = 4.808 Å and c = 7.612 Å (Journal of Physics C 21, 4611, 1988; COD 1530871). The relaxed volume is 1.0% smaller. In the measured cell, the relaxed fractional coordinates put every atom within 0.07 Å of its measured place."], "notes_on_the_results": {"notes": ["Relaxed TeO₂: space group P4_12_12, 12 atoms in the primitive cell, 14.51 Å³ per atom, 6.09 g/cm³", "Neighbours: Te has 4 O (2 at 1.91 and 2 at 2.13 Å). O has 2 Te at 1.91 and 2.13 Å (138° apart).", "Formation energy: −1.076 eV per atom, from trigonal Te (space group P3_121) and O₂ molecules.", "Magnetism: no moments survive from a start with parallel spins.", "Band gap (PBEsol): 2.83 eV, indirect, from a point near k = (0.35, 0.02, 0.23) to a point near k = (0.26, 0.26, 0). The least direct gap is 2.94 eV, at a point near k = (0.29, 0.22, 0). Here k is in the reciprocal axes of the conventional cell."]}, "run_times": {"this_calculation": ["VASP, PBEsol single point, 2 runs (12 atoms): 17 s (108 k-points) and 18 s (36 k-points, spin-polarised, light settings) on 16 vCPUs (AMD EPYC).", "The learned potential PET-OMat, finite-difference Hessian to precondition DFT's relaxation (12 atoms): 8 s on 4 vCPUs (AMD EPYC).", "VASP, PBEsol relaxation (12 atoms, 36 k-points, 5 steps): 1.9 min on 16 vCPUs (AMD EPYC).", "VASP, PBEsol single point with band energies (12 atoms, 75 k-points, bands at 113 k-points): 34 s on 16 vCPUs (AMD EPYC).", "Together these used 49 vCPU-minutes."]}}